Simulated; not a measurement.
{"formula": "CsCuPuSe3", "space_group": "Cmcm", "property": "band gap", "method": {"name": "HSE06, without phonons or spin–orbit coupling", "program": "dft", "known_error": "We have no test on such magnets, and in our tests on four magnetic dioxides of actinides HSE06 missed the measured gap by 0.3 eV on average."}, "notes": ["Whether the gap is direct is judged in the zone of the magnetic cell, which is twice as large as the crystal's primitive cell and folds its bands.", "Spin–orbit coupling, which is left out, splits a partly filled f shell, and may change this gap markedly.", "The remaining notes are on the crystal's structure and ground state.", "A partly filled 5f shell has several states in r²SCAN, and a calculation can end in one that is up to 0.1 eV per atom above the lowest, with another gap and another ranking of the magnetic orders.", "r²SCAN puts the filled 5f levels of plutonium too high and the empty ones too low, so the real gap may be much wider than r²SCAN's.", "r²SCAN+rVV10 can choose the wrong magnetic order, or give one to a crystal that really has none."], "caution": "The crystal's structure or ground state is in some doubt; see the notes after the results.", "values": {"band_gap_eV": 0.98, "gap_type": "indirect", "least_direct_gap_eV": 1.17, "band_gap_with_spin_orbit_eV": null}, "structure": {"cell": {"a": 4.14, "b": 15.605, "c": 10.691}, "sites": [["Cs", "4c", 0, 0.2582, 0.25], ["Cu", "4c", 0, 0.5355, 0.25], ["Pu", "4a", 0, 0, 0], ["Se", "4c", 0, 0.9454, 0.25], ["Se", "8f", 0, 0.3829, 0.5583]], "relaxed_in": "r²SCAN+rVV10", "starting_structure": "a guess, made by putting other elements into another crystal's structure, and relaxing or resizing it with learned potentials"}, "ground_state": {"method": "r²SCAN+rVV10", "program": "dft", "energy_above_hull_meV_per_atom": 0, "band_gap_eV": 0.24, "band_gap_with_spin_orbit_eV": 0.2, "magnetic_order": "antiferromagnetic", "kind_of_order_is_decided_in_this_method": false}, "notes_on_the_results": {"notes": ["HSE06 with spin–orbit coupling isn't set up here for magnets. The change that the coupling makes in r²SCAN+rVV10 would leave a gap of 0.95 eV, but what it does to this partly filled shell there needn't hold in HSE06.", "The remaining notes are on the crystal's structure and ground state.", "The ground state's moments on plutonium are the spins alone, without the orbital moments that spin–orbit coupling brings. The real moments on plutonium, and their order, may be quite different, or they may vanish.", "The magnetic order is undecided, since the lowest states are too close to rank with confidence.", "The ground state's band edges weren't searched for again with spin–orbit coupling, so its gap with that may be too wide."]}, "run_times": {"this_property": ["HSE06 single point with band energies, 2 runs (24 atoms, 12 k-points, bands at 5 k-points, spin-polarised): 19 min to 1.9 h each on 32 vCPUs (Intel Xeon).", "PBEsol+U single point, with its SCF unconverged (24 atoms, 6 k-points, spin-polarised): 3.4 min on 4 vCPUs (Intel Xeon).", "PBEsol+U single point (24 atoms, 6 k-points, spin-polarised): 8.2 min on 16 vCPUs (Intel Xeon).", "PBEsol+U single point (24 atoms, 6 k-points, spin-polarised): 31 s on 4 vCPUs (Intel Xeon).", "PBEsol+U search for the lowest filling of the orbitals (24 atoms, 6 k-points, spin-polarised, light settings): 5.0 min on 4 vCPUs (Intel Xeon).", "Together these used 73 vCPU-hours."]}}